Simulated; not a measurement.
{"formula": "Al2Se3", "space_group": "Cc", "property": "point defect", "of": {"defect": "Se on Al's site", "site": ["Al", "4a", 0.0314, 0.2525, 0.5026]}, "method": {"name": "r²SCAN+rVV10 supercell at one k-point, searched from several starting structures in PBEsol, corrected for its size, and set against HSE06's band edges", "program": "VASP 6.6.1, with our DFT code for the band edges and the permittivity, and pydefect 0.10.1 for the correction", "known_error": "This sort of defect wasn't checked systematically, but donors' levels deeper than 0.1 eV were 0.4 eV from measured ones on average, and anion vacancies' 0.6 eV, and localised holes were up to 0.8 eV too deep; formation energies were 0.5 eV off for Schottky and Frenkel pairs, nearly all in halides, and a like calculation of neutral oxygen vacancies was 0.8 eV off."}, "notes": ["Charges from +3 to −3 were calculated, in a supercell of 50 atoms whose images lie 10.8 Å apart. There, at one mean-value k-point, away from Γ, VASP relaxed 31 defect structures with PBEsol, and then, with r²SCAN+rVV10, the best at each charge that the defect held. A relaxation stops, often at its first step in the second functional, once it is predicted to gain under 4 meV more in the first or 8 meV in the second, and that gain is counted. One that runs out of steps may have up to 50 meV left. The size correction (after Kumagai and Oba) uses a static permittivity of 7.6 to 8.9 by axis. Of two sites it is on the one that is lowest at a charge of +3, by 0.42 eV in PBEsol. Its other charges were started only there, and on another site its levels may differ.", "The remaining notes are on the crystal's structure and ground state.", "A crystal with this formula and space group has been made, but this one began from another, predicted structure, and needn't have the same arrangement of atoms.", "The gap in r²SCAN+rVV10 is typically 20 to 30% too narrow, by our tests."], "caution": "Some of these results are doubtful; see the notes after them.", "structure": {"cell": {"a": 6.68, "b": 11.725, "c": 6.656, "beta": 108.64}, "sites": [["Al", "4a", 0, 0.0847, 0], ["Al", "4a", 0.0314, 0.2525, 0.5026], ["Se", "4a", 0.1352, 0.4152, 0.3644], ["Se", "4a", 0.1457, 0.2542, 0.8877], ["Se", "4a", 0.1586, 0.0792, 0.3837]], "relaxed_in": "r²SCAN+rVV10", "starting_structure": "a calculated one from the Alexandria database"}, "values": {"host_band_gap_eV": 2.97, "stable_charges": [3, 1, 0, -1, -2, -3], "transition_levels": [{"charges": "+3/+1", "above_valence_band_eV": 0.08, "below_conduction_band_eV": 2.89}, {"charges": "+1/0", "above_valence_band_eV": null, "below_conduction_band_eV": null}, {"charges": "0/-1", "above_valence_band_eV": 1.04, "below_conduction_band_eV": 1.93, "kind": "hole localised at the defect"}, {"charges": "-1/-2", "above_valence_band_eV": 2.02, "below_conduction_band_eV": 0.95}, {"charges": "-2/-3", "above_valence_band_eV": 2.31, "below_conduction_band_eV": 0.66}], "formation_energy_with_fermi_level_at_valence_band_top_eV": {"+3": 0.62, "+1": 0.78, "0": 1.31, "-1": 2.35, "-2": 4.37, "-3": 6.68}, "formation_energy_with_fermi_level_in_mid_gap_eV": 0.87, "growth_for_these_energies": {"favours_the_defect": "most", "chemical_potentials_from_elements_at_0_K_eV": {"Se": 0.0, "Al": -2.48}, "in_equilibrium_with": ["elemental Se"]}, "opposite_growth": {"chemical_potentials_from_elements_at_0_K_eV": {"Se": -1.65, "Al": 0.0}, "in_equilibrium_with": ["elemental Al"], "adds_to_formation_energy_eV": 4.13}, "unpaired_electrons": {"+3": 0, "+1": 0, "0": 1, "-1": 0, "-2": 1, "-3": 0}, "capture_of_a_carrier": {"charge_before": 0, "captures": "electron", "zero_phonon_line_eV": 1.93, "relaxation_energy_eV": 0.54, "mean_phonon_energy_meV": 28, "huang_rhys_factor": 19.0, "classical_barrier_to_nonradiative_capture_eV": 0.9, "emission_peak_if_radiative_eV": 1.39, "emission_width_at_300_K_eV": 0.41}}, "ground_state": {"method": "r²SCAN+rVV10", "program": "our DFT code", "energy_above_hull_meV_per_atom": 5, "magnetic_order": "none"}, "notes_on_the_results": {"notes": ["Aligned by the mean electrostatic potential, HSE06's valence-band top lies 0.35 eV below r²SCAN+rVV10's, and its conduction-band bottom 0.14 eV above r²SCAN+rVV10's, whose gap is 2.48 eV with the supercell's settings. Unless it is said below, a deep level stays put while those edges move, so its depth changes by that edge's shift.", "The level (+3/+1) takes more than one electron at once (negative U), and there the charge +2 lies 0.12 eV higher. The level (+1/0) isn't settled, since if the localised hole comes out too deep, it comes out too near the valence band. The crossing (+1/−1) doesn't depend on that, and lies 0.79 eV above the valence-band top. At the level (0/−1) the hole is localised on a pair of Se that were 3.44 Å apart. Its energy is taken from the orbital that it empties, in the distorted cell with that orbital filled, since r²SCAN would spread it out, and moves with the valence-band top from r²SCAN to HSE06.", "At a charge of +3, it has 2 Se at 2.39 to 2.43 Å, where Al had 4 Se at 2.32 to 2.44 Å (of which 2 Se are now 3.10 to 3.19 Å away), and one Se atom has moved 0.9 Å away from the defect's site, and two Se have formed a bond of 2.45 Å. At a charge of +1, it has 4 Se at 2.37 to 2.79 Å, where Al had 4 Se at 2.32 to 2.44 Å. At a charge of −1, it has 3 Se at 2.37 to 2.80 Å, where Al had 4 Se at 2.32 to 2.44 Å (of which 1 Se is now 3.44 Å away), and lies 0.9 Å off the site. At a charge of −2, with one unpaired electron and 74% of the atoms' spin on two Se, it has 2 Se at 2.37 to 2.83 Å and 1 Al at 2.47 Å, where Al had 4 Se at 2.32 to 2.44 Å (of which 2 Se are now 3.22 to 3.47 Å away), and lies 1.3 Å off the site, and one Se atom has moved 1.0 Å away from the defect's site. At a charge of −3, it has 1 Al at 2.28 Å and 1 Se at 2.47 Å, where Al had 4 Se at 2.32 to 2.44 Å (of which 3 Se are now 3.51 to 3.84 Å away), and lies 2.2 Å off the site, and one Se atom has moved 2.1 Å away from the defect's site, and two Se have formed a bond of 2.76 Å. At a charge of 0 the defect has the localised hole. It is shared by two Se, which close from 3.44 to 3.07 Å and hold 40% and 37% of its orbital.", "At a charge of 0 the defect can capture an electron from the conduction-band bottom, which frees 1.93 eV. The atoms then move, by 4.3 amu^½ Å in mass-weighted distance, and give 0.54 eV to phonons, so the emission peaks at 1.39 eV. Of that relaxation, 0.10 eV is the correction for the cell's size, mostly for the ions' polarisation beyond it. The motion and its forces are only those within the cell. By the forces that set off that motion, the phonons' mean energy is 28 meV, and so the Huang–Rhys factor is 19. That makes the band 0.29 eV wide at half its height in the cold, and 0.41 eV at 300 K. The two states' parabolas cross 0.90 eV up, which is the classical barrier to capture without light. Any error in HSE06's gap passes into these energies. Stiff modes rule the phonons' mean energy, so the Huang–Rhys factor is a lower bound. In our tests in GaN, this method's emission peaks were 0.15 to 0.9 eV too low.", "That near the valence-band top, and at so high a charge, (+3/+1) may not lie in the gap at all, given the error of the correction for the cell's size.", "These numbers aren't settled, and are only for information. With the Fermi level at the valence-band top, the formation energy came out at 0.82 eV at a charge of +2. Counted from the valence-band top, the runs put the level (+1/0) at 0.53 eV.", "With the Fermi level less than 0.79 eV below the conduction-band bottom its energy is below zero, so it would form until it had pushed the Fermi level back.", "The size correction reaches 1.8 eV, so the energy at a charge of −3 is less sure. The level (+3/+1) lies inside r²SCAN's own valence band, and would leave the gap if it moved with that edge to HSE06's. The charge 0 is stable by only 0.26 eV, which is within this method's error, so it may not be stable at all. At a charge of −3 it has moved so far that it is really an interstitial beside a vacancy. Only the nearest neighbours are listed, so longer bonds may be left out. HSE06 often makes so wide a gap too narrow, by a few tenths of an eV or, in the widest, by over 2 eV, so levels may lie further from one edge or both than is given, and one just inside the true gap may be missed. The edges' error also passes into the formation energies of charged states, and of those with a shallow or localised carrier.", "The remaining notes are on the crystal's structure and ground state.", "The crystal lies 5 meV per atom above another structure of this formula, one built by analogy with a form of GaCrSe₃, in space group Pnma."]}, "run_times": {"this_property": ["Our DFT code, r²SCAN single point, 2 runs (10 atoms): 12 s (36 k-points) and 28 s (180 k-points) on 4 vCPUs (AMD EPYC).", "Our DFT code, r²SCAN single point with band energies (10 atoms, 36 k-points, bands at 97 k-points): 10 s on 16 vCPUs (AMD EPYC).", "Our DFT code, r²SCAN single point with band energies, 2 runs (10 atoms): 12 s (36 k-points, bands at 11 k-points) and 21 s (80 k-points, bands at 4 k-points) on 4 vCPUs.", "Our DFT code, HSE06 single point (10 atoms, 36 k-points): 47 s on 16 vCPUs (Intel Xeon).", "Our DFT code, r²SCAN DFPT Γ-point phonons, permittivity and Born charges with their ground state (10 atoms, 4×4×4 k-mesh, further k-points of its own for the field's response): 72 s on 16 vCPUs (Intel Xeon).", "pydefect, finite-size charge corrections, 38 runs: 2 to 3 s each on 4 vCPUs (AMD EPYC), summing to 89 s.", "Its runs, timed or not, include those on the perfect crystal, and any on an element, but not those behind its hull of competing phases."]}}